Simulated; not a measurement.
{"formula": "SrPtGe3", "space_group": "I4mm", "property": "relaxed structure and formation energy", "method": {"name": "r²SCAN", "program": "dft", "known_error": "On alloys and other crystals with few anions or none in our tests, it missed measured formation enthalpies by 0.05 eV per atom and volumes by 1.5% on average."}, "notes": ["A learned potential took the relaxation's first steps, and DFT finished it. No distortion of lower symmetry was looked for, except any that an order of spins or orbitals brings, so the crystal may be unstable against one.", "The values with spin–orbit coupling rest on a further run, with no atom moved. All the others leave it out.", "The hull is built from a list of measured and predicted phases of these elements, in the same method. Most of those were relaxed by a learned potential and then loosely by DFT, which in a few left the potential's cell as it was.", "In our tests the cohesive energies of 22 transition metals missed by 0.4 eV per atom on average, and a compound carries its elements' errors in proportion.", "The states at the Fermi level are averaged over about 0.1 eV.", "A label such as Ge1 counts that element's sites, in the structure's order.", "The formation energy is relative to fcc Sr (ferromagnetic in r²SCAN, unlike the real metal; the moments lower it by about 8 meV per atom), fcc Pt and diamond Ge.", "Our list of phases has no other structure of this formula, so none was compared."], "structure": {"cell": {"a": 4.504, "c": 10.152}, "sites": [["Sr", "2a", 0, 0, 0], ["Pt", "2a", 0, 0, 0.3533], ["Ge", "2a", 0, 0, 0.5974], ["Ge", "4b", 0, 0.5, 0.2439]], "relaxed_in": "r²SCAN", "before_relaxation": {"source": "a calculated one from the Materials Project", "space_group": "I4mm", "cell": {"a": 4.513, "c": 10.122}, "sites": [["Sr", "2a", 0, 0, 0], ["Pt", "2a", 0, 0, 0.3539], ["Ge", "2a", 0, 0, 0.5989], ["Ge", "4b", 0, 0.5, 0.2448]]}}, "values": {"formation_energy_eV_per_atom": -0.657, "energy_above_hull_meV_per_atom": 0, "cohesive_energy_eV_per_atom": 4.48, "band_gap_eV": 0.0, "states_at_fermi_level_per_eV_per_atom": 0.3, "unenhanced_sommerfeld_coefficient_mJ_per_K2_per_mol_of_atoms": 0.7, "density_g_per_cm3": 8.07, "volume_Å3_per_atom": 20.59, "magnetic_order": "none", "formation_energy_with_spin_orbit_eV_per_atom": -0.651, "band_gap_with_spin_orbit_eV": 0.0, "states_at_fermi_level_with_spin_orbit_per_eV_per_atom": 0.29, "dimensions_of_bonding": 3, "is_polar": true, "nearest_neighbours_Å": {"Pt–Ge": 2.48, "Sr–Ge": 3.33}, "neighbours": {"Sr": "12 Ge (4 at 3.33, 4 at 3.35 and 4 at 3.44 Å) and 5 Pt (4 at 3.52 and 1 at 3.59 Å) [1 more Ge at 4.09 Å]", "Pt": "5 Ge (1 at 2.48 and 4 at 2.51 Å) and 5 Sr (4 at 3.52 and 1 at 3.59 Å)", "Ge1": "1 Pt at 2.48 Å, 4 Ge at 2.70 Å and 4 Sr at 3.33 Å", "Ge2": "2 Pt at 2.51 Å, 2 Ge at 2.70 Å and 4 Sr (2 at 3.35 and 2 at 3.44 Å) [4 more Ge at 3.18 Å]"}, "lowest_mixture_of_other_formulas": [{"formula": "SrPtGe2", "space_group": "Cmcm", "share_of_atoms": 0.8, "formation_energy_eV_per_atom": -0.79, "structure_is_by_analogy": true}, {"formula": "Ge", "share_of_atoms": 0.2}], "energy_above_that_mixture_meV_per_atom": -25}, "measured": ["The measured Debye temperature is 271 K, from the low-temperature heat capacity, on a polycrystal (Kneidinger, thesis, 2014).", "Measured: band gap 0 eV (BaNiSn3 type, a metal, no gap)."], "notes_on_the_results": {"notes": ["The relaxed crystal is itself among the listed phases, one from the Materials Project, and the Materials Project or the COD lists a sample in its space group.", "No moments survive from a start with parallel spins."]}, "run_times": {"relaxation_and_ground_state": ["r²SCAN single point, 4 runs (5 atoms): from 4 s (400 k-points, light settings) to 13 s (75 k-points, spin-polarised) on 4 vCPUs, summing to 39 s.", "r²SCAN relaxation (5 atoms, 400 k-points, 4 steps): 22 s on 4 vCPUs (AMD EPYC).", "r²SCAN single point with band energies (5 atoms, 432 k-points, bands at 199 k-points): 20 s on 4 vCPUs (AMD EPYC).", "r²SCAN single point with density of states (5 atoms, 243 k-points, 1,944-point k-mesh for the density of states): 11 s on 4 vCPUs (AMD EPYC).", "r²SCAN+SOC single point with density of states (5 atoms, 243 k-points, 1,944-point k-mesh for the density of states): 19 s on 16 vCPUs (AMD EPYC).", "Together these used 11 vCPU-minutes."]}}